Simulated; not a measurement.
{"step": "CH3NCH2* → CH3NCH* + H*", "face": "Mo₃Si(110)", "about": "Part of a network of reactions for the thermal atomic layer deposition of Mo3Si on itself. The slab was cut from the crystal at rev-vdW-DF2's lattice (a = 4.891 Å), and is 6.7 Å thick, with its lowest 44% of atoms held and Si outermost. In rev-vdW-DF2 it had the lowest surface energy of 15 endings of 5 low-index faces that aren't polar, each in its smallest cell, at chemical potentials midway between those of the film's equilibria with its two neighbouring solids. In rev-vdW-DF2's tests of this slab with Cl, CO and an adatom, a finer k-mesh than the energies' moved an energy of adsorption by up to 0.008 eV (0.5%), a wider cell (where the site was the same) by 0.005 eV (0.3%), and more held layers by 0.05 eV (3.1%), where the percentages are of those energies' mean size.", "method": "Plane-wave PAW DFT in our DFT code. rev-vdW-DF2 made the structures and vibrations, from starts that learned potentials proposed, and r²SCAN+rVV10, optB88-vdW and RPBE are single points on those structures. optB88-vdW is close kin to rev-vdW-DF2, so their agreement shows little, and RPBE has no dispersion, so it binds large fragments too weakly. A star marks what is adsorbed. Each fragment is alone in its cell on a clean face, where a film that grows is crowded and rough. Energies are electronic, with no zero-point energy unless they say so. The slab is Mo48Si24, with its lowest 32 atoms held, in a cell of 1.35 nm² by 22.5 Å, with a dipole correction. Its k-mesh is 2×2 shifted for structures and 3×3 shifted for energies, which are extrapolated from a Gaussian smearing of 0.2 eV. Each energy had a search for lower electronic states. rev-vdW-DF2's also tested for a magnet, and the other methods have spin only where it found one. Wavenumbers are with the slab held still, so by the reduced mass the stretch of a bond to one of its atoms is too low, by up to about half where that atom is much the lighter. Reactants and products are each at their lowest found, and apart, from runs that aren't among those timed here. Free molecules and solids were relaxed in rev-vdW-DF2 too, in cells and meshes of their own, and each method has one cutoff for them and the slab. Atoms count as bonded within 1.22 times the sum of their covalent radii plus 0.1 Å, and hollows of different stacking aren't told apart.", "search": "The learned potential PET-MAD began 18 scans and 40 guesses with the bonds half made, and refined the lowest, which it also tried at 24 other places. Another learned potential climbed from 32 copies of the lowest tops. DFT tried 2 of the lowest paths, and a lower one may exist. Moves between sites and conformers are taken to be faster than the step. One calculator jumped between all these structures, which is the likely cause of any warning on its trajectory's energy.", "known_errors": ["Against 15 barriers of small molecules on Ru, Rh, Ir and NiAl, derived from measurements (three are those of functionals that match molecular beams, one of them RPBE), the mean absolute error was 0.41 eV (46% of the mean size) in rev-vdW-DF2, 0.50 (55%) in r²SCAN+rVV10, 0.35 (39%) in optB88-vdW and 0.16 (18%) in RPBE. On average rev-vdW-DF2 put the 7 from the gas 0.56 eV (77%) too low, the 5 splittings on the surface 0.29 eV (31%) too low and the 3 recombinations 0.28 eV (22%) too high. In rev-vdW-DF2, 29 differences between them of over 0.2 eV (0.87 on average) were 58% off, and 86% had the right sign. So rev-vdW-DF2 missed our pass mark (0.2 eV and 25%, with differences under 50% off and 85% right in sign). RPBE met it. Trends between faces are barely tested. No measured case had a halogen, a precursor or a large ligand, or was on Mo or a silicide.", "A random 162 steps were searched again on PET-MAD alone, about three times as hard and from another seed. In rev-vdW-DF2 its top was over 0.1 eV lower (about 14% of a typical barrier) in 24, and that much higher in 11. Only 10 of the lower ones were converged saddles that lead to the products, and those were at most 0.5 eV lower.", "As a test of the program alone, VASP made r²SCAN+rVV10 single points on the same structures for 1099 steps of smaller fragments without spin. Its barriers differed from our DFT code's by a mean 0.004 eV (0.6% of their mean size), and by at most 0.03."], "outcome": "The top is a saddle that was converged on DFT's forces, with a negative curvature along its mode. DFT relaxations from its two sides gave the structures before and after it. Those could stop at 0.05 eV/Å, so either may be a shelf and no true minimum.", "top_above_the_reactants_eV": {"rev-vdW-DF2": 0.78, "r²SCAN+rVV10": 0.82, "optB88-vdW": 0.79, "RPBE": 0.74, "range": "0.08 eV, 10% of their mean size (0.04 eV without RPBE)"}, "top_above_the_free_molecule_eV": {"rev-vdW-DF2": -0.9, "r²SCAN+rVV10": -0.92, "optB88-vdW": -0.87, "RPBE": 0.06, "range": "0.98 eV, 143% of their mean size (0.05 eV without RPBE)", "signs": "differ, but only by RPBE's"}, "reaction_energy_eV": {"rev-vdW-DF2": 0.36, "r²SCAN+rVV10": 0.35, "optB88-vdW": 0.46, "RPBE": 0.46, "range": "0.11 eV, 27% of their mean size (0.11 eV without RPBE)", "signs": "agree"}, "rates": {"about": "By transition-state theory, at kT/h over the highest in free energy of the top and the two sides, with no tunnelling, diffusion or count of equivalent paths. Where two fragments meet, a constant is per site, and is to be multiplied by both coverages. The adsorbate's atoms vibrate harmonically on a rigid slab, with imaginary modes and those under 50 cm⁻¹ raised to that, which understates the entropy of what is loosely bound.", "°C": [200, 300, 400], "forward": {"rev-vdW-DF2_zero_point_change_to_the_top_eV": -0.17, "rev-vdW-DF2_prefactor_over_the_top_at_300_°C_per_s": "2.3e+13", "log10_rate_constant_per_s": {"rev-vdW-DF2": [6.8, 8.0, 8.9], "r²SCAN+rVV10": [6.3, 7.6, 8.5], "optB88-vdW": [6.6, 7.9, 8.8], "RPBE": [7.2, 8.3, 9.2], "range": [0.9, 0.7, 0.7], "range_without_RPBE": [0.5, 0.4, 0.4]}}, "backward": {"rev-vdW-DF2_zero_point_change_to_the_top_eV": -0.04, "rev-vdW-DF2_prefactor_over_the_top_at_300_°C_per_s": "2.5e+13", "log10_rate_constant_per_s": {"rev-vdW-DF2": [9.3, 10.0, 10.6], "r²SCAN+rVV10": [8.7, 9.6, 10.2], "optB88-vdW": [10.2, 10.8, 11.2], "RPBE": [10.7, 11.2, 11.6], "range": [2.0, 1.6, 1.4], "range_without_RPBE": [1.5, 1.2, 1.0]}}, "from_the_gas": {"about": "Of an ideal gas that is trapped at every collision, and then either leaves or takes this step, on 15 sites a nm².", "collisions_per_site_and_s_at_10_Pa": [12000.0, 11000.0, 10000.0], "log10_chance_per_collision": {"rev-vdW-DF2": [0.0, 0.0, 0.0], "r²SCAN+rVV10": [0.0, 0.0, 0.0], "optB88-vdW": [0.0, 0.0, 0.0], "RPBE": [-4.5, -4.4, -4.4], "range": [4.5, 4.4, 4.4], "range_without_RPBE": [0.0, 0.0, 0.0]}}}, "in_rev-vdW-DF2": {"apart": {"CH3NCH2*": "C to 1 Mo; N to 1 Mo and 1 Si", "CH3NCH*": "C to 1 Mo and 1 Si; N to 1 Mo and 1 Si", "H*": "H to 3 Mo"}, "along_the_path": {"before": {"eV_against_the_top_on_the_structures_mesh": -0.45, "parting_C1–H2_Å": 1.11, "bonded": "C to 1 Si; N to 1 Mo"}, "top": {"eV_against_the_top_on_the_structures_mesh": 0.0, "parting_C1–H2_Å": 1.58, "bonded": "C to 1 Si; H to 1 Mo; N to 1 Mo"}, "after": {"eV_against_the_top_on_the_structures_mesh": -0.28, "parting_C1–H2_Å": 2.77, "bonded": "C to 1 Si; H to 1 Mo; N to 1 Mo"}}, "at_the_top": {"bonds_to_the_slab_Å": {"C1–Si(s)": [1.92], "H2–Mo(s)": [1.84], "N4–Mo(s)": [2.11]}, "own_bonds_Å": {"C1–H3": 1.1, "C1–N4": 1.34, "N4–C5": 1.45, "C5–H6": 1.1, "C5–H7": 1.11, "C5–H8": 1.1}, "bader_charge_e": -1.01, "bader_charges_e": {"C1": -0.1, "H2": -0.21, "H3": 0.06, "N4": -1.14, "C5": 0.34, "H6": 0.02, "H7": 0.02, "H8": 0.01}, "work_function_eV": {"clean": 4.7, "with_it": 4.3}, "d_band_centre_of_the_bonded_atoms_when_clean_eV": -0.28, "largest_move_of_a_slab_atom_Å": 0.15, "wavenumbers_cm-1": "622i 81 149 165 232 273 365 407 657 722 864 977 1072 1096 1221 1307 1391 1416 1428 1492 2880 2920 2957 3006", "structure_Å": "C1 0.00 0.00 1.57; H2 0.55 1.45 1.27; H3 -0.39 0.35 2.54; N4 1.02 -0.86 1.55; C5 1.86 -1.01 2.73; H6 2.28 -2.02 2.76; H7 2.70 -0.29 2.69; H8 1.28 -0.81 3.64; Si(s) -1.10 -0.17 0.01; Mo(s) 0.62 2.00 -0.48; Mo(s) 1.41 -1.14 -0.51"}}, "notes": ["No barrier was sought between the gas and its adsorbed state."], "run_times": ["a search for a fragment's poses with the learned potential PET-MAD (80 atoms): 365 s on 16 vCPUs (Intel Xeon).", "a search for a step's saddles with the learned potential PET-MAD (80 atoms): 649 s on 16 vCPUs (AMD EPYC).", "rev-vdW-DF2 search for a saddle and its ends in our DFT code, with the learned potential PET-MAD choosing the steps (80 atoms): 1,206 s on 16 vCPUs (AMD EPYC).", "rev-vdW-DF2 relaxation of a slab in our DFT code (72 atoms): 31 s on 16 vCPUs (AMD EPYC).", "rev-vdW-DF2 single point on a slab in our DFT code, with a search for lower electronic states, 3 runs (72 to 80 atoms): 19 to 727 s each on 16 vCPUs (AMD EPYC, Intel Xeon).", "r²SCAN+rVV10 single point on a slab in our DFT code, with a search for lower electronic states, 2 runs (72 to 80 atoms): 95 to 219 s each on 16 vCPUs (AMD EPYC, Intel Xeon).", "optB88-vdW single point on a slab in our DFT code, with a search for lower electronic states, 2 runs (72 to 80 atoms): 30 to 90 s each on 16 vCPUs (AMD EPYC, Intel Xeon).", "RPBE single point on a slab in our DFT code, with a search for lower electronic states, 2 runs (72 to 80 atoms): 39 to 41 s each on 16 vCPUs (AMD EPYC).", "searches for saddles and their ends with a learned potential, and not DFT (80 atoms): 18 s on one shared H100.", "rev-vdW-DF2 force constants of an adsorbate by finite differences in our DFT code, 2 runs (80 atoms): 590 to 1,240 s each on 16 vCPUs (Intel Xeon)."]}